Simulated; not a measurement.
{"formula": "Ta5Ga2Sn", "space_group": "Fmmm", "property": "electric field gradients and quadrupole couplings", "method": {"name": "r²SCAN", "program": "dft", "known_error": "In our tests on 74 crystals, 83 quadrupole couplings of various elements lay typically 10% from the measured ones, and within 25% four times in five, though small ones can be far off."}, "notes": ["The gradients are for atoms at rest. Vzz is the tensor's principal value of largest size. A coupling is the size of eQVzz/h, for the isotope's tabulated quadrupole moment Q (Stone, IAEA, INDC(NDS)-0833, 2021). A site's number counts its element's sites in the structure's order.", "Spin–orbit coupling is left out, which can move the gradients at and beside Ta and Sn. In our tests it moved some heavy elements' by next to nothing, and Bi's in Bi₂Se₃ by over half.", "The remaining notes are on the crystal's structure and ground state.", "r²SCAN puts grey tin, the reference for Sn, about 0.1 eV per atom too far below white tin, the metal (against the real difference in Mehl et al., arXiv:2010.07168). So a metal's formation energy can be about 0.1 eV too high for each Sn atom, as our fit to measured intermetallics also finds, with a wide scatter. That changes its energy above the hull only where elemental Sn is a competing phase."], "caution": "Some of these results are doubtful; see the notes after them.", "values": {"sites": {"Ta1": {"Vzz_1e21_V_per_m2": 4.28, "asymmetry": 0.9, "isotope": "181Ta", "quadrupole_coupling_size_MHz": 328, "highest_NQR_line_MHz": 64.2}, "Ta2": {"Vzz_1e21_V_per_m2": 7.29, "asymmetry": 0.71, "isotope": "181Ta", "quadrupole_coupling_size_MHz": 559, "highest_NQR_line_MHz": 113}, "Ta3": {"Vzz_1e21_V_per_m2": -6.79, "asymmetry": 0.85, "isotope": "181Ta", "quadrupole_coupling_size_MHz": 520, "highest_NQR_line_MHz": 103}, "Ga1": {"Vzz_1e21_V_per_m2": 4.25, "asymmetry": 0.18, "Vzz_axis": "along a (towards a neighbouring Ga)", "isotope": "69Ga", "quadrupole_coupling_size_MHz": 17.6, "highest_NQR_line_MHz": 8.84}, "Ga2": {"Vzz_1e21_V_per_m2": 7.43, "asymmetry": 0.03, "Vzz_axis": "along a", "isotope": "69Ga", "quadrupole_coupling_size_MHz": 30.7, "highest_NQR_line_MHz": 15.4}, "Sn": {"Vzz_1e21_V_per_m2": 10.1, "asymmetry": 0.2}}}, "structure": {"cell": {"a": 5.15, "b": 14.565, "c": 14.807}, "sites": [["Ta", "8g", 0.2456, 0, 0], ["Ta", "16m", 0, 0.1057, 0.17], ["Ta", "16m", 0, 0.1822, 0.399], ["Ga", "8f", 0.25, 0.25, 0.25], ["Ga", "8h", 0, 0.165, 0], ["Sn", "8i", 0, 0, 0.3302]], "relaxed_in": "r²SCAN", "starting_structure": "a calculated one from the Materials Project"}, "ground_state": {"method": "r²SCAN", "program": "dft", "energy_above_hull_meV_per_atom": 16, "magnetic_order": "none"}, "notes_on_the_results": {"notes": ["By Löwdin's projections, Ga1's p orbital along the axis of Vzz holds 0.77 electrons, and the two across it 0.92 each on average; Ga2's p orbital along the axis of Vzz holds 0.83 electrons, and the two across it 0.91 each on average. These counts move charge from anions to cations, so they compare only between sites with like neighbours, and to about 0.03 electron. In our tests an imbalance of under 0.2 electron followed the gradient poorly.", "At Ta1, Ta2, Ta3 and Sn, a coarser mesh of k-points may change the gradient by up to a quarter, or by 0.04 × 10²¹ V/m² where it is small.", "Where the asymmetry is near 1, Vzz's sign and axis say little."]}, "run_times": {"this_property": ["r²SCAN single point with electric field gradients, 2 runs (16 atoms): 15 s (648 k-points) and 24 s (320 k-points) on 16 vCPUs.", "r²SCAN single point (16 atoms, 320 k-points): 13 s on 16 vCPUs (AMD EPYC).", "Together these used 14 vCPU-minutes."]}}